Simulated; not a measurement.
{"step": "CH2N* → CH2* + N*", "face": "RuAl(110)", "about": "Part of a network of reactions for the thermal atomic layer deposition of RuAl on itself. The slab was cut from the crystal at rev-vdW-DF2's lattice (a = 2.993 Å), and is 6.3 Å thick, with its lowest 50% of atoms held and Al and Ru outermost. In rev-vdW-DF2 its surface energy is 42% above that of the lowest face that was tried, (100), at chemical potentials midway between those of the film's equilibria with its two neighbouring solids. In rev-vdW-DF2's tests of this slab with Cl, CO and an adatom, a finer k-mesh than the energies' moved an energy of adsorption by up to 0.007 eV (0.4%), a wider cell (where the site was the same) by 0.01 eV (0.6%), and more held layers by 0.05 eV (2.7%), where the percentages are of those energies' mean size. The clean slab has no moment in rev-vdW-DF2, but r²SCAN+rVV10 has a magnetic state that is 1 meV an atom lower, which isn't used.", "method": "Plane-wave PAW DFT in our DFT code. rev-vdW-DF2 made the structures and vibrations, from starts that learned potentials proposed, and r²SCAN+rVV10, optB88-vdW and RPBE are single points on those structures. optB88-vdW is close kin to rev-vdW-DF2, so their agreement shows little, and RPBE has no dispersion, so it binds large fragments too weakly. A star marks what is adsorbed. Each fragment is alone in its cell on a clean face, where a film that grows is crowded and rough. Energies are electronic, with no zero-point energy unless they say so. The slab is Al32Ru32, with its lowest 32 atoms held, in a cell of 1.01 nm² by 22.5 Å, with a dipole correction. Its k-mesh is 2×2 shifted for structures and 3×3 for energies, which are extrapolated from a Gaussian smearing of 0.2 eV. Each energy had a search for lower electronic states. rev-vdW-DF2's also tested for a magnet, and the other methods have spin only where it found one. Wavenumbers are with the slab held still, so by the reduced mass the stretch of a bond to one of its atoms is too low, by up to about half where that atom is much the lighter. Reactants and products are each at their lowest found, and apart, from runs that aren't among those timed here. Atoms count as bonded within 1.22 times the sum of their covalent radii plus 0.1 Å, and hollows of different stacking aren't told apart.", "search": "The learned potential PET-MAD began 18 scans and 40 guesses with the bonds half made, and refined the lowest, which it also tried at 24 other places. Another learned potential climbed from 32 copies of the lowest tops. DFT tried 4 of the lowest paths, and a lower one may exist. Moves between sites and conformers are taken to be faster than the step. One calculator jumped between all these structures, which is the likely cause of any warning on its trajectory's energy.", "known_errors": ["Against 15 barriers of small molecules on Ru, Rh, Ir and NiAl, derived from measurements (three are those of functionals that match molecular beams, one of them RPBE), the mean absolute error was 0.41 eV (46% of the mean size) in rev-vdW-DF2, 0.50 (55%) in r²SCAN+rVV10, 0.35 (39%) in optB88-vdW and 0.16 (18%) in RPBE. On average rev-vdW-DF2 put the 7 from the gas 0.56 eV (77%) too low, the 5 splittings on the surface 0.29 eV (31%) too low and the 3 recombinations 0.28 eV (22%) too high. In rev-vdW-DF2, 29 differences between them of over 0.2 eV (0.87 on average) were 58% off, and 86% had the right sign. So rev-vdW-DF2 missed our pass mark (0.2 eV and 25%, with differences under 50% off and 85% right in sign). RPBE met it. Trends between faces are barely tested. No measured case had a halogen, a precursor or a large ligand, or was on Mo or a silicide.", "A random 162 steps were searched again on PET-MAD alone, about three times as hard and from another seed. In rev-vdW-DF2 its top was over 0.1 eV lower (about 14% of a typical barrier) in 24, and that much higher in 11. Only 10 of the lower ones were converged saddles that lead to the products, and those were at most 0.5 eV lower.", "As a test of the program alone, VASP made r²SCAN+rVV10 single points on the same structures for 1099 steps of smaller fragments without spin. Its barriers differed from our DFT code's by a mean 0.004 eV (0.6% of their mean size), and by at most 0.03."], "outcome": "The top is a saddle that was converged on DFT's forces, with a negative curvature along its mode. DFT relaxations from its two sides gave the structures before and after it. Those could stop at 0.05 eV/Å, so either may be a shelf and no true minimum.", "top_above_the_reactants_eV": {"rev-vdW-DF2": 1.7, "r²SCAN+rVV10": 1.66, "optB88-vdW": 1.72, "RPBE": 1.69, "range": "0.06 eV, 4% of their mean size (0.06 eV without RPBE)"}, "reaction_energy_eV": {"rev-vdW-DF2": 0.02, "r²SCAN+rVV10": -0.14, "optB88-vdW": 0.08, "RPBE": 0.01, "range": "0.22 eV, of values near zero (0.22 eV without RPBE)", "signs": "differ"}, "rates": {"about": "By transition-state theory, at kT/h over the highest in free energy of the top and the two sides, with no tunnelling, diffusion or count of equivalent paths. Where two fragments meet, a constant is per site, and is to be multiplied by both coverages. The adsorbate's atoms vibrate harmonically on a rigid slab, with imaginary modes and those under 50 cm⁻¹ raised to that, which understates the entropy of what is loosely bound.", "°C": [200, 300, 400], "forward": {"rev-vdW-DF2_zero_point_change_to_the_top_eV": -0.13, "rev-vdW-DF2_prefactor_over_the_top_at_300_°C_per_s": "1.4e+13", "log10_rate_constant_per_s": {"rev-vdW-DF2": [-3.7, -0.7, 1.4], "r²SCAN+rVV10": [-3.2, -0.3, 1.8], "optB88-vdW": [-3.8, -0.8, 1.3], "RPBE": [-3.5, -0.5, 1.6], "range": [0.6, 0.5, 0.5], "range_without_RPBE": [0.6, 0.5, 0.5]}}, "backward": {"rev-vdW-DF2_zero_point_change_to_the_top_eV": -0.02, "rev-vdW-DF2_prefactor_over_the_top_at_300_°C_per_s": "7.6e+12", "log10_rate_constant_per_s": {"rev-vdW-DF2": [-4.9, -1.8, 0.4], "r²SCAN+rVV10": [-6.1, -2.7, -0.4], "optB88-vdW": [-4.4, -1.4, 0.8], "RPBE": [-4.9, -1.8, 0.4], "range": [1.7, 1.3, 1.2], "range_without_RPBE": [1.7, 1.3, 1.2]}}}, "in_rev-vdW-DF2": {"apart": {"CH2N*": "C to 1 Ru; N to 1 Al and 2 Ru", "CH2*": "C to 1 Al and 2 Ru", "N*": "N to 1 Al and 2 Ru"}, "along_the_path": {"before": {"eV_against_the_top_on_the_structures_mesh": -1.13, "parting_C1–N4_Å": 1.3, "bonded": "N to 1 Al and 2 Ru"}, "top": {"eV_against_the_top_on_the_structures_mesh": 0.0, "parting_C1–N4_Å": 1.92, "bonded": "C to 1 Al and 2 Ru; N to 1 Al and 2 Ru"}, "after": {"eV_against_the_top_on_the_structures_mesh": -1.77, "parting_C1–N4_Å": 3.26, "bonded": "C to 1 Al and 2 Ru; N to 1 Al and 2 Ru"}}, "at_the_top": {"bonds_to_the_slab_Å": {"C1–Al(s)": [1.98], "C1–Ru(s)": [2.44, 2.46], "N4–Al(s)": [1.93], "N4–Ru(s)": [2.0, 2.0]}, "own_bonds_Å": {"C1–H2": 1.11, "C1–H3": 1.11}, "bader_charge_e": -1.44, "bader_charges_e": {"C1": -0.54, "H2": 0.07, "H3": 0.06, "N4": -1.02}, "work_function_eV": {"clean": 4.91, "with_it": 4.83}, "d_band_centre_of_the_bonded_atoms_when_clean_eV": -0.83, "largest_move_of_a_slab_atom_Å": 0.37, "wavenumbers_cm-1": "415i 175 300 315 419 516 536 760 877 1258 2882 2944", "structure_Å": "C1 0.00 0.00 1.50; H2 -0.42 -0.80 2.13; H3 0.64 0.67 2.11; N4 -1.54 1.10 1.15; Al(s) -0.55 0.40 -0.36; Ru(s) 1.96 0.40 0.06; Ru(s) 0.28 -1.96 0.07; Ru(s) -3.12 0.46 0.11; Ru(s) -1.46 2.80 0.11"}}, "run_times": ["a search for a fragment's poses with the learned potential PET-MAD (68 atoms): 115 s on 16 vCPUs (AMD EPYC).", "a search for a step's saddles with the learned potential PET-MAD (68 atoms): 958 s on 16 vCPUs (Intel Xeon).", "rev-vdW-DF2 search for a saddle and its ends in our DFT code, with the learned potential PET-MAD choosing the steps, 2 runs (68 atoms): 361 to 850 s each on 16 vCPUs (AMD EPYC).", "rev-vdW-DF2 relaxation of a slab in our DFT code (64 atoms): 22 s on 16 vCPUs (AMD EPYC).", "rev-vdW-DF2 single point on a slab in our DFT code, with a search for lower electronic states, 3 runs (64 to 68 atoms): 40 to 566 s each on 16 vCPUs (Intel Xeon).", "r²SCAN+rVV10 single point on a slab in our DFT code, with a search for lower electronic states, 2 runs (64 to 68 atoms): 60 to 102 s each on 16 vCPUs (AMD EPYC).", "optB88-vdW single point on a slab in our DFT code, with a search for lower electronic states, 2 runs (64 to 68 atoms): 34 to 61 s each on 16 vCPUs (AMD EPYC, Intel Xeon).", "RPBE single point on a slab in our DFT code, with a search for lower electronic states, 2 runs (64 to 68 atoms): 22 to 25 s each on 16 vCPUs (AMD EPYC, Intel Xeon).", "searches for saddles and their ends with a learned potential, and not DFT (68 atoms): 17 s on one shared H100.", "rev-vdW-DF2 force constants of an adsorbate by finite differences in our DFT code (68 atoms): 281 s on 16 vCPUs (Intel Xeon)."]}